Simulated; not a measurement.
{"formula": "Pu2RuAg", "space_group": "P4/mmm", "property": "optical response and colour of a metal", "method": {"name": "r²SCAN", "program": "dft", "known_error": "In our tests on 21 metals, its reflectance near 633 nm missed the measured one by 4 percentage points in the median, but by 19 to 28 in copper, TiN and AuAl₂, and in an earlier test by 38 in VN."}, "notes": ["The spectrum is that of independent particles, without local fields or spin–orbit coupling. The free electrons' damping isn't calculated, but taken as 0.1 eV. The transitions between bands are smeared by 0.1 eV, and their lifetimes, which would smooth peaks and dips, are left out.", "A reflectance is a flat surface's at normal incidence, and the colour is that of its mirror reflection in daylight. They and ε are means over polarisations. The film is free-standing and has that mean ε, and the sunlight is AM1.5G. The sphere is far smaller than the wavelength, and a value for a range is a mean over photon energy.", "r²SCAN puts the filled d bands of Ag too high, so any transitions from them begin too low, in a true metal by some tenths of an eV. These are the figures of the magnetic order that is given, and can change much with that order. The plasma energy and colour can be far off if the moments are false. Correlation, which makes the electrons of a narrow f band heavier, is left out, so the real plasma energies are probably lower. r²SCAN misplaces the f levels of Pu, so the transitions from or to them are unreliable.", "The lowest plasmon is taken as the first energy at which ε₁ rises through zero with an ε₂ under 2, or under 5 if that zero is sharp. The strongest peak of energy loss can lie far higher. Over 8 eV ε₁ often grazes zero, so the plasmon can be many eV wide, and another zero could have counted. Its energy hasn't been tested against measurement.", "The remaining notes are on the crystal's structure and ground state.", "A partly filled 5f shell has several states in r²SCAN, and a calculation can end in one that is up to 0.1 eV per atom above the lowest, with another gap and another ranking of the magnetic orders. In our tests, r²SCAN's volumes for metals with moments on plutonium ran from 6% too small to 10% too large.", "The ground state's moments on plutonium are the spins alone, without the orbital moments that spin–orbit coupling brings. The real moments on plutonium, and their order, may be quite different, and in many such metals they vanish.", "DFT can miss strong correlation in the 5f bands of plutonium, so the real states at the Fermi level may be quite different.", "r²SCAN can give a metal moments that are too large, or that the real one lacks, and can choose the wrong order."], "caution": "The crystal's structure or ground state is in some doubt; see the notes after the results.", "values": {"unscreened_plasma_energy_of_free_electrons_eV": 3.06, "least_unscreened_plasma_energy_over_polarisations_eV": 2.74, "polarisation_of_plasmon_and_onset": "across c", "lowest_plasmon_eV": 11.59, "interband_onset_eV": null, "reflectance_percent": {"450 nm": 53, "550 nm": 58, "633 nm": 58, "650 nm": 58}, "permittivity_at_633_nm": {"ε1": 0.47, "ε2": 24}, "interband_ε2": {"0.5 eV": 59, "0.75 eV": 46, "1 eV": 43, "1.25 eV": 38, "1.5 eV": 30, "2 eV": 24, "3 eV": 16, "5 eV": 7.8}, "colour_CIELAB": {"L*": 80, "a*": -2, "b*": 3, "C*": 4}, "sunlight_absorbed_by_an_opaque_piece_percent": 41, "daylight_through_a_10_nm_film_percent": 19, "width_of_hyperbolic_range_eV": 0.0, "absorption_of_a_small_sphere_in_water_um2_per_um3": {"400 to 700 nm": 13, "700 to 1350 nm": 3.8}, "mean_interband_ε2_from_800_to_2500_nm": 41}, "structure": {"cell": {"a": 3.343, "c": 7.967}, "sites": [["Pu", "2g", 0, 0, 0.2193], ["Ru", "1c", 0.5, 0.5, 0], ["Ag", "1d", 0.5, 0.5, 0.5]], "relaxed_in": "r²SCAN", "starting_structure": "a calculated one from the Alexandria database"}, "ground_state": {"method": "r²SCAN", "program": "dft", "energy_above_hull_meV_per_atom": 12, "magnetic_order": "ferrimagnetic", "kind_of_order_is_decided_in_this_method": false}, "notes_on_the_results": {"notes": ["The free electrons' plasma energy is 3.06 eV (3.2 across c and 2.7 along c). The plasmon is given for light polarised across c, where the crystal conducts best. That polarisation's ε₁ first rises through zero at 0.56 eV, but with an ε₂ of 61 that is too damped to count as a plasmon. The lowest zero that is sharp, or has little loss, is the plasmon at 11.59 eV.", "For light polarised across c, the ε₂ of the transitions between bands is already over 1 at 0.3 eV, the lowest energy that is looked at, so no onset is given. A clear window, in which it stays under 1 just above the plasmon, is looked for only where the plasmon lies under 5 eV.", "At 633 nm, by axis, ε is −3.4 + 22i across c and 8.2 + 29i along c. Depending on the polarisation, it reflects 58% across c and 56% along c, a contrast of 3 points by the unrounded values.", "The absorption of a small sphere of it in water has no strong, clear peak between 0.5 and 5 eV, but rises to 64 μm² per μm³ by 5 eV. The sphere's plasmon needs ε₁ near −3.5 and a small ε₂.", "From 1.17 eV to 2.85 eV, ε₁ is negative for one polarisation and positive for another, and that is the widest of several such stretches. But to count as hyperbolic it has to be larger in size than ε₂ in both, and no such range is 0.05 eV wide. Within that stretch it comes nearest at 1.84 eV, where ε is −5.0 + 25i across c and 12 + 29i along c.", "The remaining notes are on the crystal's structure and ground state.", "The magnetic order is undecided, since the lowest states are too close to rank with confidence."]}, "run_times": {"this_property": ["r²SCAN single point with independent-particle optics (4 atoms, 2,352 k-points, 55 empty bands, k·p interpolation between the k-points, spin-polarised): 6.6 min on 16 vCPUs (AMD EPYC)."]}}